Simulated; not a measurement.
{"formula": "NiPdSi2", "space_group": "P2_1/m", "property": "relaxed structure and formation energy", "method": {"name": "r²SCAN", "program": "dft", "known_error": "On alloys and other crystals with few anions or none in our tests, it missed measured formation enthalpies by 0.05 eV per atom and volumes by 1.5% on average. Its competing phases and elements may have used one too. Put on one zero, their energies agreed within 0.13 meV per atom in nine of ten, but about one magnetic run in fifty ended in another state."}, "notes": ["A learned potential took the relaxation's first steps, and DFT finished it. No distortion of lower symmetry was looked for, except any that an order of spins or orbitals brings, so the crystal may be unstable against one.", "The hull is built from a list of measured and predicted phases of these elements, in the same method. Most of those were relaxed by a learned potential and then loosely by DFT, which in a few left the potential's cell as it was.", "In our tests the cohesive energies of 22 transition metals missed by 0.4 eV per atom on average, and a compound carries its elements' errors in proportion.", "The states at the Fermi level are averaged over about 0.1 eV.", "A label such as Si1 counts that element's sites, in the structure's order."], "values": {"formation_energy_eV_per_atom": -0.47, "energy_above_hull_meV_per_atom": 38, "cohesive_energy_eV_per_atom": 4.99, "band_gap_eV": 0.0, "states_at_fermi_level_per_eV_per_atom": 0.32, "unenhanced_sommerfeld_coefficient_mJ_per_K2_per_mol_of_atoms": 0.75, "density_g_per_cm3": 6.86, "volume_Å3_per_atom": 13.39, "magnetic_order": "none", "dimensions_of_bonding": 3, "is_polar": false, "nearest_neighbours_Å": {"Ni–Si": 2.27, "Pd–Si": 2.43}, "neighbours": {"Ni": "6 Si at 2.27 to 2.43 Å, 2 Pd at 2.75 and 2.78 Å and 2 Ni at 2.81 Å", "Pd": "6 Si at 2.43 to 2.58 Å, 2 Ni at 2.75 and 2.78 Å and 2 Pd at 2.86 Å", "Si1": "3 Ni (2 at 2.35 and 1 at 2.43 Å), 3 Pd (1 at 2.44 and 2 at 2.58 Å) and 2 Si at 2.59 Å", "Si2": "3 Ni (1 at 2.27 and 2 at 2.39 Å) and 3 Pd (2 at 2.43 and 1 at 2.48 Å)"}, "lowest_mixture_of_other_formulas": [{"formula": "NiSi2", "space_group": "Fm-3m", "share_of_atoms": 0.5, "formation_energy_eV_per_atom": -0.351, "structure_is_from": "the Materials Project"}, {"formula": "Pd2Si", "space_group": "P-62m", "share_of_atoms": 0.25, "formation_energy_eV_per_atom": -0.683, "structure_is_from": "the Materials Project"}, {"formula": "NiPdSi", "space_group": "P4/nmm", "share_of_atoms": 0.25, "formation_energy_eV_per_atom": -0.648, "structure_is_by_analogy": true}], "energy_above_that_mixture_meV_per_atom": 38}, "structure": {"cell": {"a": 5.359, "b": 3.41, "c": 5.86, "beta": 90.45}, "sites": [["Ni", "2e", 0.0071, 0.25, 0.3098], ["Pd", "2e", 0.5031, 0.25, 0.1958], ["Si", "2e", 0.1587, 0.25, 0.9208], ["Si", "2e", 0.704, 0.25, 0.578]], "relaxed_in": "r²SCAN", "before_relaxation": {"source": "an ordered model of a disordered alloy, made by putting other elements into a structure from the Materials Project or the Crystallography Open Database and relaxing it with the learned potential PET-OMat", "space_group": "P2_1/m", "cell": {"a": 5.407, "b": 3.409, "c": 5.925, "beta": 90.57}, "sites": [["Ni", "2e", 0.0074, 0.25, 0.3086], ["Pd", "2e", 0.5036, 0.25, 0.1961], ["Si", "2e", 0.1595, 0.25, 0.9224], ["Si", "2e", 0.7033, 0.25, 0.5761]]}}, "notes_on_the_results": {"notes": ["The formation energy is relative to ferromagnetic fcc Ni, fcc Pd (ferromagnetic in r²SCAN, unlike the real metal; the moments lower it by about 10 meV per atom) and diamond Si.", "Another structure of this formula, one from the Materials Project in space group Pmc2_1, lies 9 meV per atom below the crystal. That structure has a formation energy of −0.479 eV per atom and 13.3 Å³ per atom, and is listed with 8 atoms in its primitive cell. On its own mesh of k-points, that structure's gap is zero in r²SCAN.", "No lower state came from starting with parallel spins."]}, "run_times": {"relaxation_and_ground_state": ["The learned potential PET-OMat, first guess at the structure, which DFT may not use (8 atoms): 9 s on 4 vCPUs (Intel Xeon).", "r²SCAN single point, 4 runs (8 atoms): from 7 s (288 k-points, light settings) to 12 s (288 k-points, spin-polarised, light settings) on 4 vCPUs (AMD EPYC), summing to 40 s.", "r²SCAN single point (8 atoms, 800 k-points): 9 s on 16 vCPUs (AMD EPYC).", "r²SCAN relaxation, 2 runs (8 atoms, 6 steps): 9 s (360 k-points) and 13 s (800 k-points) on 16 vCPUs (AMD EPYC).", "r²SCAN single point with band energies (8 atoms, 400 k-points, bands at 527 k-points): 12 s on 16 vCPUs (AMD EPYC).", "Together these used 15 vCPU-minutes."]}}